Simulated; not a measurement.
{"material": "amorphous SiO₂/largely crystalline HfO₂ with an oxide layer of 75% In and 25% Ho", "family": "dipole layers between amorphous silica and largely crystalline hafnia", "design": {"dopant": "Ho", "codopant": "In", "share": 75}, "added_cations_1e14_per_cm2": {"Ho": 1.81, "In": 5.44}, "method": "Learned potentials made this structure. NEP89 quenched the two films, and PET-MAD relaxed them, and then, with every mass set to 25 u, melted the middle of the stack at 5000 K, held it at 3200 K for 4.5 ps, cooled it to 1400 K in 9 ps and then to 100 K, and relaxed it. r²SCAN in our DFT code at 500 eV (PAW, Γ point, dipole correction) then relaxed it for up to 12 steps, towards 0.12 eV/Å. Atoms tagged 0 stayed where the potentials put them, and those tagged 2 moved as one body. The undoped stacks' and crystalline oxides' values were calculated beforehand in our DFT code, with the same PAW files. A threshold shift is the vacuum step of a blank, which is the same stack with a layer of HfO₂, less this stack's. The learned potential is poor for open 4f shells, so it melted Y in place of Ho, and only the DFT relaxation tells the two apart. There Ho is trivalent, with its 4f electrons held in the core, so their levels are left out of the gap.", "check_against_measurements": "This method missed its check: for six elements, differences between mean shifts were 0.32 V off, where 0.25 was allowed and predicting no change gives 0.44. That supports a large change's direction, and not its size. The other quantities are unchecked. No measured shift was compared for Ho. No measured shift was compared for In.", "limits": "There is no silicon channel, gate metal or fixed charge, and the layer was put at the interface by hand. The potentials have no explicit long-range electrostatics. PET-MAD's energies favour large dipoles more than r²SCAN's do, so it probably exaggerates differences between layers. The slab's free faces can set its gap. The melt's height is fixed by an assumed volume for each oxide, which the added thickness mostly repeats.", "note": "This is one small glass. Its step scatters from glass to glass by 0.6 to 1.2 V, depending on the layer, so only the mean of many is a prediction. A state's shares are as our DFT code divides it among the atoms, and another division would give other shares.", "caution": "Some of these results are doubtful; see the notes after them.", "zero_of_the_shifts": "The blank only adds HfO₂ to HfO₂, which should shift nothing, yet its vacuum step lies 0.26 ± 0.05 V from that of the stack with no layer, for an unknown cause. So the zero of these shifts is unsure by about that much, and those from the blank were mostly more negative than the measured ones. This layer's mean shift is negative from the blank and positive from the stack with no layer, so the calculation doesn't show which way it moves a threshold.", "threshold_shift_of_all_cells_V": {"mean": -0.193, "standard_error": 0.067, "cells": 126, "mean_from_the_stack_with_no_layer": 0.059}, "r2SCAN": {"vacuum_step_hafnia_less_silica_eV": 0.144, "slab_gap_eV": 2.715, "highest_filled_state_shares": {"O": 0.94, "Si": 0.0, "Hf": 0.05, "In": 0.01, "Ho": 0.0}, "lowest_empty_state_shares": {"O": 0.52, "Si": 0.47, "Hf": 0.0, "In": 0.01, "Ho": 0.0}, "threshold_shift_V": -1.028, "largest_force_left_eV_per_angstrom": 0.093, "dopants": {"Ho": {"effective_coordination_number": 5.13, "oxygen_bond_angstrom": 2.246, "share_of_its_oxygens_on_Si": 0.33, "share_of_its_oxygens_on_Hf": 0.67}, "In": {"effective_coordination_number": 4.88, "oxygen_bond_angstrom": 2.136, "share_of_its_oxygens_on_Si": 0.38, "share_of_its_oxygens_on_Hf": 0.48}}, "Si_O_Si_bridges": 42, "oxygens_on_one_Si": 11, "O_O_bonds": 0}, "structure_from_the_learned_potentials": {"cell_angstrom": [10.5, 10.5, 29.0], "elements": "O Si O O O O Si O O O Si O O Si O O Si Si Si O O Si O O O Si Si O Si O O O Si O O Si Si O O Si O Si O Si O O O O Si Si O O Si O O Si O O Si O O O O O O O Si O O O Si O O O Hf O O O O O Hf O O Hf O O Hf O O O Hf O O O Hf O O O Hf O Hf O O O O O O O O O O O Hf O O Hf Hf Hf O O Hf O O Hf Hf Hf Hf Hf Hf Hf O O O Hf Hf Hf O O O O O O Hf O In In O O O O In In O O O In Ho O In Ho O O O O", "tags": "01001000101100110111010010110011010010011000100000010010000101110110111111221222111211221221211221211122211212222211212222212122211111112111121211111111111111111111", "positions_angstrom": [[7.891, 5.193, 6.404], [9.301, 1.847, 10.524], [6.822, 0.282, 8.134], [1.609, 0.13, 8.085], [2.158, 1.176, 10.22], [0.536, 1.276, 5.963], [8.693, 3.921, 7.069], [8.406, 7.182, 8.106], [2.99, 8.975, 13.253], [0.491, 7.145, 7.998], [8.956, 4.686, 10.214], [7.8, 1.825, 9.939], [2.058, 3.404, 5.455], [9.74, 7.282, 9.044], [9.815, 6.078, 10.134], [6.881, 8.952, 10.168], [4.563, 2.6, 8.343], [1.64, 8.219, 12.917], [2.704, 5.679, 11.335], [7.608, 5.066, 11.019], [5.439, 8.671, 7.838], [9.772, 9.426, 11.343], [3.94, 5.146, 5.316], [1.858, 6.798, 5.725], [2.019, 5.192, 9.795], [4.308, 0.776, 6.014], [7.019, 5.712, 12.418], [0.665, 9.193, 12.065], [6.03, 9.64, 8.988], [7.02, 7.79, 5.932], [6.088, 9.754, 12.683], [4.196, 1.261, 12.109], [7.302, 1.797, 8.4], [9.787, 8.704, 9.86], [4.41, 7.724, 5.57], [0.564, 7.515, 6.402], [6.938, 8.713, 11.797], [9.622, 7.086, 5.774], [4.414, 2.258, 5.266], [1.701, 3.094, 16.197], [9.504, 0.536, 11.433], [1.221, 1.483, 8.887], [6.127, 2.892, 8.441], [3.434, 6.524, 6.052], [8.145, 5.753, 13.623], [3.928, 3.719, 7.388], [5.436, 10.142, 5.657], [4.317, 1.161, 7.606], [8.194, 6.815, 6.525], [3.628, 3.622, 5.8], [8.135, 2.38, 7.116], [1.954, 6.972, 11.871], [0.884, 2.815, 6.384], [3.536, 6.479, 7.662], [10.172, 1.538, 9.197], [1.424, 10.497, 6.463], [8.848, 4.271, 8.629], [2.868, 0.084, 5.726], [5.616, 8.594, 6.221], [9.634, 3.384, 10.972], [0.703, 9.109, 6.144], [6.457, 7.21, 12.097], [2.921, 4.542, 12.374], [4.77, 10.443, 9.829], [10.112, 3.799, 6.295], [4.076, 2.6, 9.844], [3.281, 5.822, 9.058], [1.507, 2.741, 7.9], [5.841, 4.829, 13.037], [8.545, 8.755, 12.218], [3.803, 1.118, 10.571], [4.099, 6.187, 10.372], [3.513, 8.697, 16.301], [3.8, 6.581, 14.899], [10.088, 0.46, 22.205], [8.34, 9.844, 21.918], [10.115, 0.69, 20.016], [6.588, 9.522, 23.73], [8.339, 7.12, 21.726], [8.335, 1.87, 21.718], [9.689, 4.43, 17.355], [6.873, 8.407, 19.952], [5.649, 0.32, 15.284], [4.837, 8.374, 23.307], [10.162, 6.012, 20.12], [3.031, 0.666, 20.012], [1.336, 8.376, 23.311], [1.336, 4.597, 21.92], [6.486, 5.853, 19.997], [4.837, 9.845, 21.915], [8.336, 3.121, 23.304], [10.092, 6.061, 16.11], [8.338, 4.595, 21.918], [1.518, 5.779, 18.048], [8.362, 7.118, 19.693], [3.088, 1.829, 23.674], [3.092, 7.08, 23.683], [5.692, 8.419, 17.761], [6.587, 5.709, 22.209], [4.544, 0.644, 17.936], [10.062, 9.825, 18.081], [9.871, 3.089, 18.986], [4.835, 4.596, 21.919], [6.584, 7.081, 23.678], [6.586, 1.829, 23.672], [2.982, 5.927, 20.12], [3.146, 3.184, 19.966], [4.833, 7.121, 21.723], [8.985, 8.994, 16.51], [4.835, 1.87, 21.718], [10.084, 1.828, 23.677], [1.336, 9.846, 21.918], [3.087, 0.46, 22.203], [1.334, 7.123, 21.728], [8.284, 0.484, 18.005], [8.292, 1.796, 19.562], [8.338, 8.373, 23.309], [3.148, 4.606, 18.57], [3.086, 9.522, 23.731], [1.334, 1.873, 21.721], [4.836, 3.121, 23.304], [10.089, 9.52, 23.734], [10.084, 7.078, 23.686], [1.295, 7.154, 19.529], [10.086, 5.711, 22.212], [1.369, 1.913, 19.535], [1.335, 3.123, 23.306], [6.589, 0.458, 22.203], [3.086, 5.711, 22.211], [5.183, 7.069, 16.273], [3.251, 8.402, 19.429], [1.86, 3.101, 17.87], [6.76, 3.128, 19.348], [6.526, 4.69, 18.079], [5.165, 7.514, 19.621], [4.864, 1.91, 19.57], [6.586, 4.269, 23.732], [9.892, 8.454, 19.475], [6.504, 0.774, 20.132], [8.245, 5.844, 18.128], [7.677, 2.348, 13.565], [10.086, 4.268, 23.734], [2.986, 9.722, 17.99], [3.085, 4.269, 23.734], [7.2, 3.953, 14.735], [3.998, 4.636, 14.123], [1.226, 8.414, 17.737], [7.936, 3.655, 16.81], [2.485, 1.803, 15.663], [4.748, 3.369, 17.864], [5.937, 1.454, 13.192], [6.968, 9.794, 16.736], [5.145, 2.992, 14.698], [4.722, 6.024, 18.092], [0.124, 3.27, 15.992], [4.46, 1.851, 16.237], [1.745, 6.836, 16.023], [1.289, 0.457, 18.035], [4.683, 9.184, 14.279], [9.026, 7.403, 14.868], [6.221, 5.376, 16.079], [0.746, 7.69, 14.19], [6.48, 8.171, 15.181], [2.533, 4.478, 15.804]]}, "structure_after_r2SCAN": {"cell_angstrom": [10.5, 10.5, 29.0], "elements": "O Si O O O O Si O O O Si O O Si O O Si Si Si O O Si O O O Si Si O Si O O O Si O O Si Si O O Si O Si O Si O O O O Si Si O O Si O O Si O O Si O O O O O O O Si O O O Si O O O Hf O O O O O Hf O O Hf O O Hf O O O Hf O O O Hf O O O Hf O Hf O O O O O O O O O O O Hf O O Hf Hf Hf O O Hf O O Hf Hf Hf Hf Hf Hf Hf O O O Hf Hf Hf O O O O O O Hf O In In O O O O In In O O O In Ho O In Ho O O O O", "tags": "01001000101100110111010010110011010010011000100000010010000101110110111111221222111211221221211221211122211212222211212222212122211111112111121211111111111111111111", "positions_angstrom": [[7.891, 5.193, 6.404], [9.276, 1.829, 10.603], [6.822, 0.282, 8.134], [1.609, 0.13, 8.085], [2.161, 1.147, 10.203], [0.536, 1.276, 5.963], [8.693, 3.921, 7.069], [8.406, 7.182, 8.106], [3.031, 8.564, 12.934], [0.491, 7.145, 7.998], [8.956, 4.658, 10.188], [7.807, 1.801, 9.932], [2.058, 3.404, 5.455], [9.74, 7.282, 9.044], [9.767, 6.086, 10.155], [6.924, 8.852, 10.054], [4.563, 2.6, 8.343], [1.606, 7.916, 12.716], [2.54, 5.38, 11.152], [7.48, 4.934, 10.736], [5.439, 8.671, 7.838], [9.761, 9.352, 11.32], [3.94, 5.146, 5.316], [1.858, 6.798, 5.725], [1.922, 5.003, 9.557], [4.308, 0.776, 6.014], [6.888, 5.454, 12.161], [0.635, 9.025, 12.039], [6.03, 9.64, 8.988], [7.02, 7.79, 5.932], [5.996, 9.486, 12.447], [4.175, 1.185, 12.077], [7.302, 1.797, 8.4], [9.798, 8.716, 9.805], [4.41, 7.724, 5.57], [0.564, 7.515, 6.402], [6.947, 8.484, 11.646], [9.622, 7.086, 5.774], [4.414, 2.258, 5.266], [1.747, 2.397, 15.697], [9.511, 0.454, 11.426], [1.221, 1.483, 8.887], [6.127, 2.892, 8.441], [3.434, 6.524, 6.052], [8.076, 5.384, 13.292], [3.928, 3.719, 7.388], [5.436, 10.142, 5.657], [4.317, 1.161, 7.606], [8.194, 6.815, 6.525], [3.628, 3.622, 5.8], [8.135, 2.38, 7.116], [1.775, 6.696, 11.611], [0.884, 2.815, 6.384], [3.536, 6.479, 7.662], [10.191, 1.57, 9.268], [1.424, 10.497, 6.463], [8.848, 4.271, 8.629], [2.868, 0.084, 5.726], [5.616, 8.594, 6.221], [9.631, 3.391, 10.993], [0.703, 9.109, 6.144], [6.427, 6.995, 11.901], [2.65, 4.188, 12.146], [4.787, 10.428, 9.814], [10.112, 3.799, 6.295], [4.062, 2.578, 9.834], [3.259, 5.601, 8.934], [1.507, 2.741, 7.9], [5.718, 4.526, 12.68], [8.525, 8.595, 12.118], [3.786, 1.085, 10.546], [4.013, 5.854, 10.31], [3.505, 8.113, 15.842], [3.766, 5.932, 14.545], [10.137, -0.387, 21.71], [8.39, 8.997, 21.423], [10.168, -0.11, 19.516], [6.638, 8.675, 23.234], [8.388, 6.274, 21.231], [8.385, 1.024, 21.223], [9.806, 3.754, 16.93], [6.921, 7.62, 19.44], [5.785, -0.151, 14.975], [4.886, 7.528, 22.812], [10.206, 5.187, 19.626], [3.086, -0.152, 19.518], [1.386, 7.529, 22.815], [1.386, 3.751, 21.425], [6.54, 5.071, 19.492], [4.886, 8.998, 21.42], [8.386, 2.275, 22.809], [10.166, 5.371, 15.619], [8.387, 3.749, 21.423], [1.492, 4.993, 17.574], [8.437, 6.379, 19.222], [3.138, 0.982, 23.179], [3.141, 6.234, 23.188], [5.532, 7.815, 17.386], [6.637, 4.862, 21.714], [4.574, -0.023, 17.469], [10.134, 9.071, 17.724], [9.974, 2.323, 18.518], [4.884, 3.75, 21.424], [6.633, 6.234, 23.182], [6.636, 0.983, 23.177], [3.019, 5.108, 19.625], [3.185, 2.394, 19.448], [4.883, 6.275, 21.228], [8.916, 8.167, 16.305], [4.884, 1.024, 21.223], [10.133, 0.981, 23.182], [1.386, 8.999, 21.422], [3.136, -0.387, 21.708], [1.383, 6.277, 21.233], [8.378, -0.2, 17.538], [8.358, 1.074, 19.096], [8.388, 7.527, 22.814], [3.178, 3.85, 18.054], [3.135, 8.675, 23.235], [1.383, 1.026, 21.225], [4.885, 2.275, 22.809], [10.138, 8.674, 23.238], [10.134, 6.232, 23.191], [1.335, 6.364, 19.082], [10.136, 4.865, 21.717], [1.423, 1.152, 19.042], [1.385, 2.277, 22.811], [6.638, -0.388, 21.707], [3.135, 4.865, 21.716], [5.176, 6.454, 15.842], [3.256, 7.598, 19.028], [1.917, 2.313, 17.359], [6.838, 2.383, 18.844], [6.598, 4.001, 17.616], [5.179, 6.735, 19.176], [4.948, 1.172, 19.102], [6.636, 3.423, 23.237], [9.998, 7.679, 19.109], [6.566, 0.005, 19.622], [8.349, 5.122, 17.663], [7.76, 2.097, 12.916], [10.136, 3.422, 23.239], [3.063, 9.0, 17.635], [3.134, 3.423, 23.239], [7.33, 3.519, 14.328], [3.971, 4.0, 13.715], [1.283, 7.662, 17.326], [8.03, 3.001, 16.336], [2.569, 1.173, 15.067], [4.834, 2.695, 17.415], [6.05, 1.049, 12.957], [6.934, 9.142, 16.476], [5.303, 2.531, 14.391], [4.732, 5.326, 17.614], [0.181, 2.616, 15.494], [4.486, 1.282, 15.82], [1.771, 6.173, 15.633], [1.355, -0.295, 17.55], [4.665, 8.774, 14.046], [9.116, 6.846, 14.58], [6.366, 4.866, 15.685], [0.762, 7.31, 13.982], [6.418, 7.675, 14.823], [2.613, 3.796, 15.44]]}, "notes_on_the_results": {"known_limit": "Where our DFT code holds a lanthanide's 4f shell in the core, it uses pslibrary's PAW files with an added f projector. That projector was set by agreement with VASP, so a repeat in VASP isn't wholly independent. "}, "run_times": ["melt and quench of 2 cells with the learned potential PET-MAD, 64 runs (164 atoms): 1,989 to 6,169 s each on 4 vCPUs (AMD EPYC, Intel Xeon).", "r²SCAN relaxation in our DFT code, 128 runs (164 atoms): 141 to 1,187 s each on 16 vCPUs (AMD EPYC, Intel Xeon).", "HSE06 single point in our DFT code, 4 runs (164 atoms): 423 to 1,317 s each on 16 vCPUs (AMD EPYC, Intel Xeon)."]}